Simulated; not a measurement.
{"formula": "Mn2Co2Ir2GaAl", "space_group": "P-4m2", "property": "Bader charges", "method": {"name": "r²SCAN, with Bader's analysis of the density", "program": "our DFT code", "known_error": "In our tests on over 100 crystals, our DFT code's and VASP's mean charges of an element differed by 0.01 e in the median, and by about 0.3 e at most, in perchlorates, where our DFT code's match a calculation with all the electrons."}, "notes": ["A Bader charge is not an oxidation state: in a salt it's usually smaller, and in an alloy it also counts how the atoms share the space.", "Our own script averages the atoms' charges, and gives any maximum of the density on a bond between two like atoms of a non-metal or metalloid to those atoms.", "Electrons between the atoms, as in an electride, count as an atom's unless the density has a maximum there.", "The values leave out spin–orbit coupling.", "The remaining notes are on the crystal's structure and ground state.", "r²SCAN puts the magnetic metals Cr, Fe and Co too low in energy beside many of their compounds, so one that has been made can seem unstable, most of all where that element is among its competing phases.", "r²SCAN can give a metal moments that are too large, or that the real one lacks, and can choose the wrong order."], "caution": "The crystal's structure or ground state is in some doubt; see the notes after the results.", "structure": {"cell": {"a": 4.194, "c": 5.942}, "sites": [["Mn", "1a", 0, 0, 0], ["Mn", "1c", 0.5, 0.5, 0.5], ["Co", "2g", 0, 0.5, 0.2504], ["Ir", "2g", 0, 0.5, 0.7473], ["Ga", "1b", 0.5, 0.5, 0], ["Al", "1d", 0, 0, 0.5]], "relaxed_in": "r²SCAN", "starting_structure": "a calculated one from the Open Quantum Materials Database"}, "values": {"mean_charges_e": {"Mn": 0.8, "Co": -0.16, "Ir": -1.92, "Ga": 0.5, "Al": 2.06}, "mean_basin_volumes_Å3": {"Mn": 9.9, "Co": 12.5, "Ir": 21.8, "Ga": 11.2, "Al": 5.1}}, "ground_state": {"method": "r²SCAN", "program": "our DFT code", "energy_above_hull_meV_per_atom": 11, "magnetic_order": "antiferromagnetic"}, "notes_on_the_results": {"notes": ["The remaining notes are on the crystal's structure and ground state.", "In its magnetic order, a distortion strains the crystal by up to 0.4% and shifts atoms by up to 0.03 Å, which is averaged out in the structure that is given."]}, "run_times": {"this_property": ["Our DFT code, r²SCAN single point with Bader charges (16 atoms, 420 k-points, spin-polarised): 95 s on 16 vCPUs (AMD EPYC)."]}}